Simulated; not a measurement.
{"material": "monolayer HfS₂ on TiTe₂", "family": "contacts to monolayer semiconductors", "design": {"channel": "HfS2", "contact": "TiTe2", "face": null}, "system": "monolayer HfS₂ on TiTe₂", "channel": "HfS₂", "contact": "TiTe₂", "contact_structure": "1T", "contact_face": "(0001)", "method": "One unstrained sheet on a slab of the contact, relaxed in r²SCAN+rVV10 by our DFT code, with 0.1 eV of Gaussian smearing, from a structure that the learned potential PET-MAD had chosen and relaxed. The free sheet's HSE06 band edges, with spin–orbit shifts from r²SCAN in VASP, are placed by the electrostatic potential at the sheet's innermost atoms. The values are the cells' weighted mean.", "check_against_measurements": {"summary": "Against published spectra of 18 monolayers on clean conductors (such as those of Bruix et al.), hole barriers were 0.20 eV off (root mean square, and 0.64 at worst), and the change from one channel to another 0.13 eV off, while three monolayer transistors' electron barriers (Xing et al. and Liu et al.) were 0.16 to 0.63 eV under the calculated ones. The change from one contact to another is much less sure: in those spectra it was 0.23 eV off, no better than predicting no change (0.20), and in devices, mostly of thicker flakes that were calculated as one sheet, it was 0.34 eV off against 0.42, a gain that rests on one laboratory's series, with only 5 of 14 large calculated changes measured at half their size or more. One more measured contact gave no result, as its relaxation didn't settle. A later comparison, with one spectrum each of MoSSe, WSSe, PtTe₂, phosphorene, arsenene and PbI₂ (such as that of Sakano et al.), was worse: their hole barriers were 0.38 eV off (0.73 for phosphorene), and a change of channel 0.41 eV, against 0.73 for predicting none. Beyond those, only the dichalcogenides of Mo and W, PtSe₂, InSe and GaSe were compared. The other properties, the metallic compounds and most of the other contacts weren't.", "properties": {"electron barrier": {"bar": "missed, with an error of 0.23 eV in a change of contact in spectra, against 0.20 for predicting no change, though it met the bar in devices and, over all the spectra, for a change of channel", "least_change_taken_as_resolved": "0.45 eV"}, "hole barrier": {"bar": "missed, with an error of 0.23 eV in a change of contact in spectra, against 0.20 for predicting no change, though it met the bar in devices and, over all the spectra, for a change of channel", "least_change_taken_as_resolved": "0.45 eV"}}, "failed": {"a barrier's change between two contacts, against spectra": "an error in a change of 0.23 eV, against a bar of 0.40 and 0.20 for predicting no change, though it beat that against devices"}}, "limits": "This is an ideal, clean and static contact to an undoped sheet, unlike a metal that is evaporated straight onto one. The free sheet's edges are moved rigidly, which leaves out the contact's screening of the gap and the mixing of their states. Barriers read from transistors can be far lower. Only pure Fe, Co and Ni have spin, and no charge density wave is looked for, though a contact's free top layer can relax into one. The sheet can shift one thin slab's work function by up to about 0.3 eV.", "definitions": "The electron barrier is the sheet's conduction edge less the Fermi level, and the hole barrier the Fermi level less its valence edge. The spacing is between the two facing planes of atoms. The work of separation parts the two without letting either relax.", "free_sheet": {"structure": "1T", "lattice_A": [3.633, 3.633], "ionisation_energy_eV": 6.946, "electron_affinity_eV": 4.893}, "values": {"electron_barrier_eV": 0.291, "hole_barrier_eV": 1.762, "work_function_of_slab_underside_eV": 5.019, "vacuum_level_change_on_adding_sheet_eV": 0.163, "rigid_work_of_separation_J_per_m2": 0.242, "spacing_between_outer_planes_A": 3.512}, "cells": [{"contact_thickness": "2 layers", "contact_strains": [-0.0006, -0.0006], "area_A2": 148.61, "weight": 1, "values": {"electron_barrier_eV": 0.291, "hole_barrier_eV": 1.762, "work_function_of_slab_underside_eV": 5.019, "vacuum_level_change_on_adding_sheet_eV": 0.163, "rigid_work_of_separation_J_per_m2": 0.242, "spacing_between_outer_planes_A": 3.512}, "largest_force_eV_per_A": 0.025, "structure_from_learned_potential": {"cell_A": [[-3.633, 12.586, 0.0], [-9.083, -9.439, 0.0], [0.0, 0.0, 30.547]], "symbols": ["Hf", "S", "S", "Hf", "S", "S", "Hf", "S", "S", "Hf", "S", "S", "Hf", "S", "S", "Hf", "S", "S", "Hf", "S", "S", "Hf", "S", "S", "Hf", "S", "S", "Hf", "S", "S", "Hf", "S", "S", "Hf", "S", "S", "Hf", "S", "S", "Te", "Te", "Te", "Te", "Te", "Te", "Te", "Te", "Te", "Te", "Te", "Te", "Ti", "Ti", "Ti", "Ti", "Ti", "Ti", "Ti", "Ti", "Ti", "Ti", "Ti", "Ti", "Te", "Te", "Te", "Te", "Te", "Te", "Te", "Te", "Te", "Te", "Te", "Te", "Te", "Te", "Te", "Te", "Te", "Te", "Te", "Te", "Te", "Te", "Te", "Te", "Ti", "Ti", "Ti", "Ti", "Ti", "Ti", "Ti", "Ti", "Ti", "Ti", "Ti", "Ti", "Te", "Te", "Te", "Te", "Te", "Te", "Te", "Te", "Te", "Te", "Te", "Te"], "positions_A": [[-15.345, -0.547, 22.065], [-15.347, 1.545, 23.508], [-13.507, 0.511, 20.662], [-17.157, 2.595, 22.078], [-17.149, 4.692, 23.51], [-15.333, 3.644, 20.636], [-18.97, 5.74, 22.091], [-18.978, 7.85, 23.504], [-17.161, 6.789, 20.634], [-13.524, 2.601, 22.098], [-13.524, 4.708, 23.511], [-11.692, 3.638, 20.66], [-15.341, 5.743, 22.074], [-15.352, 7.836, 23.513], [-13.527, 6.8, 20.637], [-17.16, 8.89, 22.078], [-17.182, 10.984, 23.519], [-15.342, 9.957, 20.669], [-11.707, 5.743, 22.075], [-11.698, 7.838, 23.508], [-9.893, 6.786, 20.616], [-13.529, 8.886, 22.102], [-13.526, 10.977, 23.547], [-11.727, 9.945, 20.662], [-15.346, 12.037, 22.131], [-15.348, 14.148, 23.544], [-13.525, 13.082, 20.706], [-8.071, 5.743, 22.059], [-8.075, 7.84, 23.489], [-6.251, 6.798, 20.618], [-9.893, 8.885, 22.065], [-9.874, 10.972, 23.517], [-8.08, 9.943, 20.62], [-11.707, 12.031, 22.127], [-11.693, 14.141, 23.541], [-9.904, 13.073, 20.661], [-13.52, 15.185, 22.122], [-13.515, 17.304, 23.513], [-11.704, 16.212, 20.652], [-0.012, -0.006, 17.16], [-1.793, 6.289, 17.158], [-2.719, 2.626, 17.17], [-3.627, -1.039, 17.174], [-4.534, -4.715, 17.198], [-4.53, 8.9, 17.169], [-5.443, 5.242, 17.179], [-6.356, 1.597, 17.159], [-7.246, -2.076, 17.167], [-8.171, -5.762, 17.178], [-9.099, 4.204, 17.173], [-9.99, 0.53, 17.135], [-2.119, 0.515, 15.454], [-3.921, 6.796, 15.463], [-4.83, 3.144, 15.456], [-5.738, -0.521, 15.458], [-6.644, -4.204, 15.477], [-3.022, -3.161, 15.476], [-7.564, 5.762, 15.479], [-8.472, 2.103, 15.452], [-9.364, -1.586, 15.452], [-10.279, -5.262, 15.456], [-7.573, -7.876, 15.462], [-12.116, 1.032, 15.451], [-5.152, 11.01, 13.738], [-3.322, 4.722, 13.734], [-4.234, 1.057, 13.731], [-5.137, -2.621, 13.749], [-9.682, 6.302, 13.751], [-6.054, 7.342, 13.751], [-6.96, 3.688, 13.74], [-7.861, 0.009, 13.736], [-8.762, -3.672, 13.74], [-0.601, 2.1, 13.733], [-10.598, 2.631, 13.736], [-2.417, 8.387, 13.737], [0.0, 0.0, 10.433], [-1.817, 6.293, 10.433], [-2.725, 2.622, 10.433], [-3.633, -1.049, 10.433], [-4.542, -4.72, 10.433], [-4.542, 8.915, 10.433], [-5.45, 5.244, 10.433], [-6.358, 1.573, 10.433], [-7.266, -2.098, 10.433], [-8.175, -5.768, 10.433], [-9.083, 4.195, 10.433], [-9.991, 0.524, 10.433], [-2.119, 0.524, 8.72], [-3.936, 6.817, 8.72], [-4.844, 3.146, 8.72], [-5.753, -0.524, 8.72], [-6.661, -4.195, 8.72], [-3.028, -3.146, 8.72], [-7.569, 5.768, 8.72], [-8.478, 2.098, 8.72], [-9.386, -1.573, 8.72], [-10.294, -5.244, 8.72], [-7.569, -7.866, 8.72], [-12.111, 1.049, 8.72], [-5.147, 11.013, 7.0], [-3.33, 4.72, 7.0], [-4.239, 1.049, 7.0], [-5.147, -2.622, 7.0], [-9.689, 6.293, 7.0], [-6.055, 7.342, 7.0], [-6.964, 3.671, 7.0], [-7.872, 0.0, 7.0], [-8.78, -3.671, 7.0], [-0.606, 2.098, 7.0], [-10.597, 2.622, 7.0], [-2.422, 8.391, 7.0]]}, "structure_after_dft": {"cell_A": [[-3.633, 12.586, 0.0], [-9.083, -9.439, 0.0], [0.0, 0.0, 30.547]], "symbols": ["Hf", "S", "S", "Hf", "S", "S", "Hf", "S", "S", "Hf", "S", "S", "Hf", "S", "S", "Hf", "S", "S", "Hf", "S", "S", "Hf", "S", "S", "Hf", "S", "S", "Hf", "S", "S", "Hf", "S", "S", "Hf", "S", "S", "Hf", "S", "S", "Te", "Te", "Te", "Te", "Te", "Te", "Te", "Te", "Te", "Te", "Te", "Te", "Ti", "Ti", "Ti", "Ti", "Ti", "Ti", "Ti", "Ti", "Ti", "Ti", "Ti", "Ti", "Te", "Te", "Te", "Te", "Te", "Te", "Te", "Te", "Te", "Te", "Te", "Te", "Te", "Te", "Te", "Te", "Te", "Te", "Te", "Te", "Te", "Te", "Te", "Te", "Ti", "Ti", "Ti", "Ti", "Ti", "Ti", "Ti", "Ti", "Ti", "Ti", "Ti", "Ti", "Te", "Te", "Te", "Te", "Te", "Te", "Te", "Te", "Te", "Te", "Te", "Te"], "positions_A": [[-15.341, -0.545, 22.06], [-15.343, 1.548, 23.505], [-13.506, 0.508, 20.65], [-17.155, 2.596, 22.065], [-17.146, 4.692, 23.503], [-15.332, 3.643, 20.624], [-18.968, 5.743, 22.078], [-18.973, 7.848, 23.503], [-17.161, 6.793, 20.624], [-13.521, 2.602, 22.081], [-13.522, 4.706, 23.503], [-11.688, 3.64, 20.647], [-15.338, 5.745, 22.057], [-15.349, 7.834, 23.507], [-13.523, 6.803, 20.627], [-17.157, 8.893, 22.067], [-17.176, 10.985, 23.518], [-15.341, 9.959, 20.656], [-11.703, 5.745, 22.063], [-11.7, 7.836, 23.507], [-9.888, 6.791, 20.614], [-13.526, 8.889, 22.088], [-13.525, 10.977, 23.543], [-11.721, 9.946, 20.653], [-15.341, 12.041, 22.116], [-15.345, 14.148, 23.538], [-13.52, 13.084, 20.687], [-8.069, 5.745, 22.055], [-8.072, 7.84, 23.495], [-6.253, 6.799, 20.616], [-9.89, 8.888, 22.06], [-9.874, 10.973, 23.517], [-8.076, 9.939, 20.617], [-11.705, 12.033, 22.114], [-11.691, 14.14, 23.537], [-9.902, 13.073, 20.65], [-13.517, 15.186, 22.108], [-13.514, 17.301, 23.512], [-11.704, 16.217, 20.643], [-0.014, -0.01, 17.121], [-1.798, 6.285, 17.117], [-2.722, 2.621, 17.13], [-3.633, -1.044, 17.135], [-4.539, -4.719, 17.152], [-4.537, 8.898, 17.126], [-5.444, 5.24, 17.138], [-6.36, 1.591, 17.12], [-7.254, -2.083, 17.123], [-8.174, -5.77, 17.136], [-9.099, 4.199, 17.13], [-9.993, 0.524, 17.102], [-2.125, 0.518, 15.417], [-3.928, 6.803, 15.422], [-4.838, 3.148, 15.418], [-5.747, -0.518, 15.42], [-6.653, -4.201, 15.434], [-3.03, -3.155, 15.434], [-7.568, 5.766, 15.437], [-8.48, 2.103, 15.414], [-9.374, -1.58, 15.412], [-10.284, -5.256, 15.418], [-7.577, -7.874, 15.423], [-12.119, 1.036, 15.412], [-5.156, 11.007, 13.726], [-3.324, 4.718, 13.723], [-4.238, 1.055, 13.721], [-5.143, -2.622, 13.736], [-9.686, 6.295, 13.738], [-6.057, 7.339, 13.738], [-6.963, 3.682, 13.729], [-7.866, 0.007, 13.722], [-8.768, -3.676, 13.727], [-0.606, 2.094, 13.722], [-10.603, 2.624, 13.723], [-2.42, 8.383, 13.722], [0.0, 0.0, 10.454], [-1.817, 6.293, 10.454], [-2.725, 2.622, 10.454], [-3.633, -1.049, 10.454], [-4.542, -4.72, 10.454], [-4.542, 8.915, 10.454], [-5.45, 5.244, 10.454], [-6.358, 1.573, 10.454], [-7.266, -2.098, 10.454], [-8.175, -5.768, 10.454], [-9.083, 4.195, 10.454], [-9.991, 0.524, 10.454], [-2.119, 0.524, 8.762], [-3.936, 6.817, 8.762], [-4.844, 3.146, 8.762], [-5.753, -0.524, 8.762], [-6.661, -4.195, 8.762], [-3.028, -3.146, 8.762], [-7.569, 5.768, 8.762], [-8.478, 2.098, 8.762], [-9.386, -1.573, 8.762], [-10.294, -5.244, 8.762], [-7.569, -7.866, 8.762], [-12.111, 1.049, 8.762], [-5.147, 11.013, 7.052], [-3.33, 4.72, 7.052], [-4.239, 1.049, 7.052], [-5.147, -2.622, 7.052], [-9.689, 6.293, 7.052], [-6.055, 7.342, 7.052], [-6.964, 3.671, 7.052], [-7.872, 0.0, 7.052], [-8.78, -3.671, 7.052], [-0.606, 2.098, 7.052], [-10.597, 2.622, 7.052], [-2.422, 8.391, 7.052]]}}], "run_times": ["starting structure from the learned potential PET-MAD (111 atoms): 36 s on 16 vCPUs (AMD EPYC).", "r²SCAN+rVV10 relaxation in our DFT code (111 atoms): 618 s on 60 vCPUs (AMD EPYC).", "r²SCAN+rVV10 single point in our DFT code (111 atoms): 352 s on 60 vCPUs (AMD EPYC).", "r²SCAN+rVV10 single points on the whole and its two parts in our DFT code (111 atoms): 140 s on 60 vCPUs (AMD EPYC)."]}